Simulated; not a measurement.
{"step": "H2* + Cl* → HCl* + H*", "covered_by": "Cl*, 11 in the cell, or 9.5 a nm²", "face": "NiSi₂(111)", "about": "Part of a network of reactions for the thermal atomic layer deposition of NiSi2 on itself. The slab was cut from the crystal at rev-vdW-DF2's lattice (a = 5.437 Å), and is 10.9 Å thick, with its lowest 50% of atoms held and Si outermost. In rev-vdW-DF2 it had the lowest surface energy of 18 endings of 9 low-index faces that aren't polar, each in its smallest cell, at chemical potentials midway between those of the film's equilibria with its two neighbouring solids. In rev-vdW-DF2's tests of this slab with Cl, CO and an adatom, a finer k-mesh than the energies' moved an energy of adsorption by up to 0.02 eV (2.5%), a wider cell (where the site was the same) by 0.009 eV (1.1%), and more held layers by 0.01 eV (1.2%), where the percentages are of those energies' mean size.", "method": "Plane-wave PAW DFT in our DFT code. rev-vdW-DF2 made the structures and vibrations, from starts that learned potentials proposed, and r²SCAN+rVV10, optB88-vdW and RPBE are single points on those structures. optB88-vdW is close kin to rev-vdW-DF2, so their agreement shows little. RPBE has no dispersion, so it binds large fragments too weakly, to the slab and to each other. A star marks what is adsorbed. Energies are electronic, with no zero-point energy unless they say so. PET-MAD ran with D3 dispersion. The slab is Ni36Si72, with its lowest 54 atoms held, in a cell of 1.15 nm² by 30 Å, with a dipole correction. Its k-mesh is 2×2 shifted for structures and 3×3 shifted for energies, which are extrapolated from a Gaussian smearing of 0.2 eV. Each energy had a search for lower electronic states. rev-vdW-DF2's also tested for a magnet, and the other methods have spin only where it found one. In a bond or a structure the slab's atoms are marked (s) and the layer's (l), and z is from the slab's highest atom under the layer alone. Atoms count as bonded within 1.22 times the sum of their covalent radii plus 0.1 Å, and hollows of different stacking aren't told apart. Wavenumbers are with the slab held still, so by the reduced mass the stretch of a bond to one of its atoms is too low, by up to about half where that atom is much the lighter. The layer is held still too, so the stretch of a heavy atom's bond to one of its light atoms can be several times too low. The layer's copies are spectators, and whatever the equation names is added to them. Every structure has that same count, which stay whole on the slab but are arranged anew, and its energy is taken against the layer alone, as its own search arranged it, which needn't be the lowest way. What is added can squeeze the spectators into the rest of a small cell, which can cost more than on a wide face at this coverage. Only a metal atom that is added, bare or in a complex, may bond to spectators, and not if one of its ligands is their like. Any other bond to one counts as another species, and so as another step. Whether such a layer would form, or last at a process's temperature, isn't tested here. Each reactant and product is at its lowest found, in a cell of its own with the whole layer. But H2* was sought by landing the free molecule, so a lower form may lie behind a barrier. A path may pass through such a form, and the values still count from the given one.", "the_layer_alone_in_rev-vdW-DF2": {"copies_by_their_bonds": {"Cl to 1 Si": 9, "Cl to 1 Ni and 1 Si": 2}, "it_rebuilds_the_face": "It moves atoms of the slab by up to about 1.1 Å."}, "search": "The learned potential PET-MAD began 18 scans and 40 guesses with the bonds half made, tried tops in 96 further arrangements of the spectators, and refined the lowest. DFT tried 3 of its lowest paths, and a lower one may exist. Moves between sites, of the spectators too, are taken to be faster than the step.", "known_errors": ["Against 15 barriers of small molecules on Ru, Rh, Ir and NiAl, derived from measurements (three are those of functionals that match molecular beams, one of them RPBE), the mean absolute error was 0.41 eV (46% of the mean size) in rev-vdW-DF2, 0.50 (55%) in r²SCAN+rVV10, 0.35 (39%) in optB88-vdW and 0.16 (18%) in RPBE. On average rev-vdW-DF2 put the 7 from the gas 0.56 eV (77%) too low, the 5 splittings on the surface 0.29 eV (31%) too low and the 3 recombinations 0.28 eV (22%) too high. In rev-vdW-DF2, 29 differences between them of over 0.2 eV (0.87 on average) were 58% off, and 86% had the right sign. So rev-vdW-DF2 missed our pass mark (0.2 eV and 25%, with differences under 50% off and 85% right in sign). RPBE met it. Trends between faces are barely tested. No measured case had a halogen, a precursor or a large ligand, or was on Mo or a silicide.", "That check is of clean faces. Among spectators only two values were checked, water's binding among O on Ru and CO's barrier to burning among O on Rh (with 0.44 of a layer, against the measured 0.5), and the mean absolute error was 0.18 eV (20% of the mean size) in rev-vdW-DF2, 0.33 (37%) in r²SCAN+rVV10, 0.18 (21%) in optB88-vdW and 0.27 (30%) in RPBE. These are too few for a pass.", "A lower arrangement may exist. A fragment that is no step's reactant has seldom had such a start.", "Of 161 random states and tops on covered faces, a search twice as long from another seed found one lower by over 0.1 eV for 29 (18%), by 1.12 eV at most, and only a higher one for 25. It found one for 1 of the 2 that had none.", "In 14 random cases with no spin in the narrower cells, VASP's r²SCAN+rVV10 gave the saddles' heights over their two ends within 0.008 eV of this program's on average (1.0% of their mean size), and 0.04 eV at worst."], "outcome": "The top is a saddle that was converged on DFT's forces, with a negative curvature along its mode. DFT relaxations from its two sides gave the structures before and after it. Those could stop at 0.05 eV/Å, so either may be a shelf and no true minimum. It's the highest point of a path of several stages, not all of which DFT followed.", "top_above_the_reactants_eV": {"covered": {"rev-vdW-DF2": 1.9, "r²SCAN+rVV10": 1.93, "optB88-vdW": 2.05, "RPBE": 2.19, "range": "0.29 eV, 14% of their mean size (0.15 eV without RPBE)"}, "clean": {"rev-vdW-DF2": 1.22, "r²SCAN+rVV10": 1.25, "optB88-vdW": 1.28, "RPBE": 1.3}}, "top_above_the_products_eV": {"covered": {"rev-vdW-DF2": 1.89, "r²SCAN+rVV10": 2.09, "optB88-vdW": 2.01, "RPBE": 2.72, "range": "0.83 eV, 38% of their mean size (0.20 eV without RPBE)"}, "clean": {"rev-vdW-DF2": 0.35, "r²SCAN+rVV10": 0.42, "optB88-vdW": 0.38, "RPBE": 0.51}}, "reaction_energy_eV": {"covered": {"rev-vdW-DF2": 0.01, "r²SCAN+rVV10": -0.16, "optB88-vdW": 0.04, "RPBE": -0.53, "range": "0.57 eV, 308% of their mean size (0.20 eV without RPBE)", "signs": "differ"}, "clean": {"rev-vdW-DF2": 0.87, "r²SCAN+rVV10": 0.83, "optB88-vdW": 0.9, "RPBE": 0.79}}, "rise_of_the_top_from_the_clean_face_eV": {"rev-vdW-DF2": 1.75, "r²SCAN+rVV10": 1.89, "optB88-vdW": 1.81, "RPBE": 2.48, "range": "0.73 eV, 37% of their mean size (0.14 eV without RPBE)", "signs": "agree"}, "rates": {"about": "By transition-state theory, at kT/h over the highest in free energy of the top and the two sides, with no tunnelling, diffusion or count of equivalent paths. Where two fragments meet, a constant is per site, and is to be multiplied by both coverages. The adsorbate's atoms vibrate harmonically on a rigid slab, with imaginary modes and those under 50 cm⁻¹ raised to that, which understates the entropy of what is loosely bound. They leave out the layer's own vibrations and the entropy of its arrangements.", "°C": [200, 300, 400], "forward": {"rev-vdW-DF2_zero_point_change_to_the_top_eV": -0.02, "rev-vdW-DF2_prefactor_over_the_top_at_300_°C_per_s": "3.8e+10", "log10_rate_constant_per_s": {"rev-vdW-DF2": [-9.3, -5.9, -3.6], "r²SCAN+rVV10": [-9.6, -6.2, -3.8], "optB88-vdW": [-10.9, -7.3, -4.7], "RPBE": [-12.4, -8.5, -5.8], "range": [3.1, 2.6, 2.2], "range_without_RPBE": [1.6, 1.4, 1.1]}}, "backward": {"rev-vdW-DF2_zero_point_change_to_the_top_eV": -0.09, "rev-vdW-DF2_prefactor_over_the_top_at_300_°C_per_s": "1.7e+11", "log10_rate_constant_per_s": {"rev-vdW-DF2": [-8.0, -4.6, -2.3], "r²SCAN+rVV10": [-10.1, -6.4, -3.8], "optB88-vdW": [-9.3, -5.7, -3.2], "RPBE": [-16.7, -11.9, -8.4], "range": [8.7, 7.3, 6.1], "range_without_RPBE": [2.1, 1.8, 1.5]}}}, "in_rev-vdW-DF2": {"apart": {"H2*": "it lies clear of the slab", "Cl*": "Cl to 1 Ni and 1 Si", "HCl*": "it lies clear of the slab", "H*": "H to 1 Ni and 1 Si"}, "along_the_path": {"before": {"eV_against_the_top_on_the_structures_mesh": -0.2, "parting_H1–H2_Å": 0.86, "forming_H1–Cl3_Å": 2.1, "bonded": "H to 1 Ni (×2); Cl to 1 Si"}, "top": {"eV_against_the_top_on_the_structures_mesh": 0.0, "parting_H1–H2_Å": 1.08, "forming_H1–Cl3_Å": 1.55, "bonded": "H to 1 Ni; Cl to 1 Si"}, "after": {"eV_against_the_top_on_the_structures_mesh": -0.64, "parting_H1–H2_Å": 2.92, "forming_H1–Cl3_Å": 1.3, "bonded": "H to 1 Ni and 1 Si"}}, "at_the_top": {"bonds_to_the_slab_Å": {"H2–Ni(s)": [1.57], "Cl3–Si(s)": [2.34]}, "own_bonds_Å": {"H1–Cl3": 1.55}, "bader_charge_e": -0.41, "bader_charges_e": {"H1": 0.28, "H2": -0.23, "Cl3": -0.46}, "work_function_eV": {"the_layer_alone": 5.68, "with_it": 5.44}, "wavenumbers_cm-1": "567i 120 170 292 434 702 780 1076 1672", "to_the_nearest_spectators_Å": ["H2–Cl(l) 2.79", "Cl3–Cl(l) 3.06", "Cl3–Cl(l) 3.42"], "structure_Å": "H1 0.00 0.00 0.64; H2 0.11 -0.94 0.12; Cl3 -0.01 1.27 1.52; Ni(s) -0.04 -0.36 -1.33; Si(s) -0.08 1.98 -0.71; Cl(l) 0.05 -3.14 1.83; Cl(l) 0.52 4.27 1.82; Cl(l) -2.44 -1.13 1.44"}}, "notes_on_the_results": {"doubts": ["H2*, with the layer, moves an atom of the slab by about 1.06 Å, so it doesn't simply lie on the face as that was cut.", "Cl*, with the layer, moves an atom of the slab by about 1.11 Å, so it doesn't simply lie on the face as that was cut.", "HCl*, with the layer, moves an atom of the slab by about 1.05 Å, so it doesn't simply lie on the face as that was cut.", "H*, with the layer, moves an atom of the slab by about 1.37 Å, so it doesn't simply lie on the face as that was cut.", "The top, with the layer, moves an atom of the slab by about 1.11 Å, so it doesn't simply lie on the face as that was cut."]}, "run_times": ["a search for a fragment's layers with the learned potential PET-MAD (126 atoms): 3,204 s on 16 vCPUs (AMD EPYC).", "anneals by molecular dynamics, and relaxations with a learned potential, and not DFT (119 atoms): 71 s on one shared H100.", "relaxations with a learned potential, and not DFT (119 atoms): 1 s on one shared H100.", "rev-vdW-DF2 relaxation of a slab in our DFT code, 5 runs (119 atoms): 74 to 132 s each on 16 vCPUs (AMD EPYC).", "rev-vdW-DF2 single point on a slab in our DFT code, with a search for lower electronic states, 4 runs (119 to 122 atoms): 76 to 546 s each on 16 vCPUs (AMD EPYC, Intel Xeon).", "a search for a fragment's poses with the learned potential PET-MAD (110 atoms): 163 s on 16 vCPUs (Intel Xeon).", "a search for a step's saddles with the learned potential PET-MAD, 2 runs (111 to 122 atoms): 1,326 to 4,416 s each on 16 vCPUs (AMD EPYC).", "a search for a fragment's poses among spectators with the learned potential PET-MAD (121 atoms): 489 s on 16 vCPUs (AMD EPYC).", "rev-vdW-DF2 search for a saddle and its ends in our DFT code, with the learned potential PET-MAD choosing the steps (122 atoms): 4,150 s on 16 vCPUs (Intel Xeon).", "r²SCAN+rVV10 single point on a slab in our DFT code, with a search for lower electronic states, 2 runs (119 to 122 atoms): 258 to 551 s each on 16 vCPUs (AMD EPYC, Intel Xeon).", "optB88-vdW single point on a slab in our DFT code, with a search for lower electronic states, 2 runs (119 to 122 atoms): 74 to 427 s each on 16 vCPUs (AMD EPYC, Intel Xeon).", "RPBE single point on a slab in our DFT code, with a search for lower electronic states, 2 runs (119 to 122 atoms): 58 to 70 s each on 16 vCPUs (AMD EPYC, Intel Xeon).", "rev-vdW-DF2 force constants of an adsorbate by finite differences in our DFT code (122 atoms): 1,019 s on 16 vCPUs (Intel Xeon)."]}